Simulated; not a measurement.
{"series": "Rh adatoms at steps of Cu", "what_changes": "the step", "about": "These values are gathered from the members' own records, and the series may have further members that aren't given here. A pair of members is compared in the methods that have both. The methods disagree on it if two put it in opposite orders, each by more than any stated margin, and it's otherwise too close to tell if one is within that margin. Signs are counted likewise. A percentage is null where the mean size is within the margin. Agreement between methods doesn't show that they're right.", "quantities": [{"quantity": "barrier for hopping along the step's foot, in eV", "methods_and_checks": ["Plane-wave PAW in the DFT code. Sites and paths were searched on a learned potential that was corrected to each member's first method, and were converged in every semilocal one, while any hybrid's values are single points. The steps lie only four to six rows apart, and wider terraces weren't tried. That, the slab's thinness and its k-mesh can each move a small value by a large part of itself. A barrier for hopping is the highest saddle on the lowest route that was found from the adatom's lowest site to a copy of it, less that site's energy. Against 5 measured barriers along steps, r²SCAN+rVV10's median error is 35% (0.27 eV), and against 10 measured Ehrlich–Schwoebel barriers it is 0.15 eV (120% of their mean size), with 0.68 eV the worst. PBEsol's are 39% and 136%, and RPBE's 30% and 98%. Always guessing the median measured value would err by 18% and 0.05 eV (44%), so both miss our marks. It was noticed afterwards that one measured descent probably counts from a trap at the step's brink. Counted so, r²SCAN+rVV10's median error falls to 0.10 eV (85%), which still misses. Real steps have kinks, at which descent can be easier."], "members": [{"member": "a B step (with a triangular microfacet) of Cu(111)", "note": "Its own record lists a doubt, and the adatom is only metastable on the surface.", "r²SCAN+rVV10": 0.431, "PBEsol": 0.441, "RPBE": 0.379}, {"member": "a close-packed step of Cu(100)", "note": "Its own record lists a doubt, and the adatom is only metastable on the surface.", "r²SCAN+rVV10": 0.491, "PBEsol": 0.49, "RPBE": 0.43}, {"member": "an A step (with a square microfacet) of Cu(111)", "note": "Its own record lists a doubt, and the adatom is only metastable on the surface.", "r²SCAN+rVV10": 0.507, "PBEsol": 0.513, "RPBE": 0.465}], "agreement": {"margin": 0.02, "all methods": {"on_each_member's_sign": {"agree": 3, "disagree": 0}, "on_each_pair's_order": {"agree": 2, "disagree": 0, "too_close_to_tell": 1}}, "PBEsol against r²SCAN+rVV10": {"on_each_member's_sign": {"agree": 3, "disagree": 0}, "on_each_pair's_order": {"agree": 2, "disagree": 0, "too_close_to_tell": 1}, "mean_difference": 0.005, "mean_absolute_difference_as_percent_of_the_mean_size": 1.2, "mean_absolute_difference_in_changes_between_members_as_percent_of_their_mean_size": 14.5}, "RPBE against r²SCAN+rVV10": {"on_each_member's_sign": {"agree": 3, "disagree": 0}, "on_each_pair's_order": {"agree": 2, "disagree": 0, "too_close_to_tell": 1}, "mean_difference": -0.0517, "mean_absolute_difference_as_percent_of_the_mean_size": 10.8, "mean_absolute_difference_in_changes_between_members_as_percent_of_their_mean_size": 25.0}}}, {"quantity": "Ehrlich–Schwoebel barrier, by a hop, in eV", "methods_and_checks": ["Plane-wave PAW in the DFT code. Sites and paths were searched on a learned potential that was corrected to each member's first method, and were converged in every semilocal one, while any hybrid's values are single points. The steps lie only four to six rows apart, and wider terraces weren't tried. That, the slab's thinness and its k-mesh can each move a small value by a large part of itself. An Ehrlich–Schwoebel barrier is the descent's saddle less that of the terrace's hop. Against 5 measured barriers along steps, r²SCAN+rVV10's median error is 35% (0.27 eV), and against 10 measured Ehrlich–Schwoebel barriers it is 0.15 eV (120% of their mean size), with 0.68 eV the worst. PBEsol's are 39% and 136%, and RPBE's 30% and 98%. Always guessing the median measured value would err by 18% and 0.05 eV (44%), so both miss our marks. It was noticed afterwards that one measured descent probably counts from a trap at the step's brink. Counted so, r²SCAN+rVV10's median error falls to 0.10 eV (85%), which still misses. Real steps have kinks, at which descent can be easier."], "members": [{"member": "a B step (with a triangular microfacet) of Cu(111)", "note": "Its own record lists a doubt, and the adatom is only metastable on the surface.", "r²SCAN+rVV10": 0.711, "PBEsol": 0.9, "RPBE": 0.684}, {"member": "a close-packed step of Cu(100)", "note": "Its own record lists a doubt, and the adatom is only metastable on the surface.", "r²SCAN+rVV10": 0.553, "PBEsol": 0.69, "RPBE": 0.486}, {"member": "an A step (with a square microfacet) of Cu(111)", "note": "Its own record lists a doubt, and the adatom is only metastable on the surface.", "r²SCAN+rVV10": 0.782, "PBEsol": 0.952, "RPBE": 0.732}], "agreement": {"margin": 0.02, "all methods": {"on_each_member's_sign": {"agree": 3, "disagree": 0}, "on_each_pair's_order": {"agree": 3, "disagree": 0}}, "PBEsol against r²SCAN+rVV10": {"on_each_member's_sign": {"agree": 3, "disagree": 0}, "on_each_pair's_order": {"agree": 3, "disagree": 0}, "mean_difference": 0.165, "mean_absolute_difference_as_percent_of_the_mean_size": 24.2, "mean_absolute_difference_in_changes_between_members_as_percent_of_their_mean_size": 22.7}, "RPBE against r²SCAN+rVV10": {"on_each_member's_sign": {"agree": 3, "disagree": 0}, "on_each_pair's_order": {"agree": 3, "disagree": 0}, "mean_difference": -0.048, "mean_absolute_difference_as_percent_of_the_mean_size": 7.0, "mean_absolute_difference_in_changes_between_members_as_percent_of_their_mean_size": 17.5}}}, {"quantity": "Ehrlich–Schwoebel barrier, by exchange, in eV", "methods_and_checks": ["Plane-wave PAW in the DFT code. Sites and paths were searched on a learned potential that was corrected to each member's first method, and were converged in every semilocal one, while any hybrid's values are single points. The steps lie only four to six rows apart, and wider terraces weren't tried. That, the slab's thinness and its k-mesh can each move a small value by a large part of itself. An Ehrlich–Schwoebel barrier is the descent's saddle less that of the terrace's hop. Against 5 measured barriers along steps, r²SCAN+rVV10's median error is 35% (0.27 eV), and against 10 measured Ehrlich–Schwoebel barriers it is 0.15 eV (120% of their mean size), with 0.68 eV the worst. PBEsol's are 39% and 136%, and RPBE's 30% and 98%. Always guessing the median measured value would err by 18% and 0.05 eV (44%), so both miss our marks. It was noticed afterwards that one measured descent probably counts from a trap at the step's brink. Counted so, r²SCAN+rVV10's median error falls to 0.10 eV (85%), which still misses. Real steps have kinks, at which descent can be easier."], "members": [{"member": "a B step (with a triangular microfacet) of Cu(111)", "note": "Its own record lists a doubt, and the adatom is only metastable on the surface.", "r²SCAN+rVV10": -0.088, "PBEsol": -0.126, "RPBE": -0.121}, {"member": "a close-packed step of Cu(100)", "note": "Its own record lists a doubt, and the adatom is only metastable on the surface.", "r²SCAN+rVV10": -0.409, "PBEsol": -0.471, "RPBE": -0.415}, {"member": "an A step (with a square microfacet) of Cu(111)", "note": "Its own record lists a doubt, and the adatom is only metastable on the surface.", "r²SCAN+rVV10": -0.053, "PBEsol": -0.089, "RPBE": -0.088}], "agreement": {"margin": 0.02, "all methods": {"on_each_member's_sign": {"agree": 3, "disagree": 0}, "on_each_pair's_order": {"agree": 3, "disagree": 0}}, "PBEsol against r²SCAN+rVV10": {"on_each_member's_sign": {"agree": 3, "disagree": 0}, "on_each_pair's_order": {"agree": 3, "disagree": 0}, "mean_difference": -0.0453, "mean_absolute_difference_as_percent_of_the_mean_size": 24.7, "mean_absolute_difference_in_changes_between_members_as_percent_of_their_mean_size": 7.3}, "RPBE against r²SCAN+rVV10": {"on_each_member's_sign": {"agree": 3, "disagree": 0}, "on_each_pair's_order": {"agree": 3, "disagree": 0}, "mean_difference": -0.0247, "mean_absolute_difference_as_percent_of_the_mean_size": 13.5, "mean_absolute_difference_in_changes_between_members_as_percent_of_their_mean_size": 8.1}}}, {"quantity": "energy at the step's foot, from the terrace, in eV", "methods_and_checks": ["Plane-wave PAW in the DFT code. Sites and paths were searched on a learned potential that was corrected to each member's first method, and were converged in every semilocal one, while any hybrid's values are single points. The steps lie only four to six rows apart, and wider terraces weren't tried. That, the slab's thinness and its k-mesh can each move a small value by a large part of itself. It is negative where the step's foot binds the adatom more strongly than the terrace does. It wasn't checked against measurements."], "members": [{"member": "a B step (with a triangular microfacet) of Cu(111)", "note": "Its own record lists a doubt, and the adatom is only metastable on the surface.", "r²SCAN+rVV10": -1.105, "PBEsol": -1.114, "RPBE": -0.88}, {"member": "a close-packed step of Cu(100)", "note": "Its own record lists a doubt, and the adatom is only metastable on the surface.", "r²SCAN+rVV10": -0.613, "PBEsol": -0.606, "RPBE": -0.445}, {"member": "an A step (with a square microfacet) of Cu(111)", "note": "Its own record lists a doubt, and the adatom is only metastable on the surface.", "r²SCAN+rVV10": -1.164, "RPBE": -0.945}]}, {"quantity": "adsorption energy at the step's foot, in eV", "methods_and_checks": ["Plane-wave PAW in the DFT code. Sites and paths were searched on a learned potential that was corrected to each member's first method, and were converged in every semilocal one, while any hybrid's values are single points. The steps lie only four to six rows apart, and wider terraces weren't tried. That, the slab's thinness and its k-mesh can each move a small value by a large part of itself. An adsorption energy is from the clean slab and the free atom, and is negative where the atom binds. Against 26 measured adsorption energies of metal atoms, nearly all on metals, r²SCAN+rVV10's median error is 26% (0.53 eV; always guessing the measured median gives 15%), and it binds too strongly in 21. That misses our mark of 10%."], "members": [{"member": "a B step (with a triangular microfacet) of Cu(111)", "note": "Its own record lists a doubt, and the adatom is only metastable on the surface.", "r²SCAN+rVV10": -4.616, "PBEsol": -5.387, "RPBE": -3.937}, {"member": "a close-packed step of Cu(100)", "note": "Its own record lists a doubt, and the adatom is only metastable on the surface.", "r²SCAN+rVV10": -4.712, "PBEsol": -5.474, "RPBE": -4.007}, {"member": "an A step (with a square microfacet) of Cu(111)", "note": "Its own record lists a doubt, and the adatom is only metastable on the surface.", "r²SCAN+rVV10": -4.743, "PBEsol": -5.5, "RPBE": -4.054}], "agreement": {"margin": 0.02, "all methods": {"on_each_member's_sign": {"agree": 3, "disagree": 0}, "on_each_pair's_order": {"agree": 3, "disagree": 0}}, "PBEsol against r²SCAN+rVV10": {"on_each_member's_sign": {"agree": 3, "disagree": 0}, "on_each_pair's_order": {"agree": 3, "disagree": 0}, "mean_difference": -0.763, "mean_absolute_difference_as_percent_of_the_mean_size": 16.3, "mean_absolute_difference_in_changes_between_members_as_percent_of_their_mean_size": 11.0}, "RPBE against r²SCAN+rVV10": {"on_each_member's_sign": {"agree": 3, "disagree": 0}, "on_each_pair's_order": {"agree": 3, "disagree": 0}, "mean_difference": 0.691, "mean_absolute_difference_as_percent_of_the_mean_size": 14.7, "mean_absolute_difference_in_changes_between_members_as_percent_of_their_mean_size": 20.5}}}]}